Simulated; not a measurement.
{"formula": "Tl2CuRhBr6", "space_group": "Fm-3m", "property": "effective masses", "method": {"name": "r²SCAN+rVV10 without spin–orbit coupling or phonons, as the bare bands' conductivity masses, averaged over each edge's carriers at 300 K", "program": "The DFT code and BoltzTraP2 26.3.1", "known_error": "We have no test on the edges of a gap that may lie between d levels, whose masses depend strongly on the functional."}, "notes": ["The distance to the next band is the least at one k-point, among the states within 0.1 eV of the edge.", "Spin–orbit coupling on its heavy atoms can change the masses markedly.", "Spin–orbit coupling splits a degenerate valence top, and in our tests on nine cubic crystals made the holes' density-of-states mass 1.8 times lighter.", "The remaining notes are on the crystal's structure and ground state.", "r²SCAN binds monovalent Cu in halides too weakly against divalent Cu and the metal, by 0.3 to 0.5 eV for each Cu atom in our tests against measurement. So it makes the real CuCl, CuBr and CuI unstable, and halides with less Cu too stable.", "r²SCAN+rVV10 puts Cu's and Ag's filled d levels too high, so such a compound's gap is typically 1 to 2 eV too narrow, and can close."], "caution": "Some of these results are doubtful; see the notes after them.", "structure": {"cell": {"a": 10.162}, "sites": [["Tl", "8c", 0.25, 0.25, 0.25], ["Cu", "4a", 0, 0, 0], ["Rh", "4b", 0.5, 0.5, 0.5], ["Br", "24e", 0.2533, 0, 0]], "relaxed_in": "r²SCAN+rVV10", "starting_structure": "a calculated one from the Open Quantum Materials Database"}, "values": {"electron_mass_mₑ": 0.34, "electron_density_of_states_mass_mₑ": 0.74, "effective_density_of_conduction_states_at_300_K_per_cm3": 1.6e+19, "conduction_bottom_at": "X", "distance_to_the_next_conduction_band_eV": 2.15, "hole_mass_mₑ": 0.84, "hole_density_of_states_mass_mₑ": 6.7, "effective_density_of_valence_states_at_300_K_per_cm3": 4.3e+20, "valence_top_at": "L", "distance_to_the_next_valence_band_eV": 0.0}, "ground_state": {"method": "r²SCAN+rVV10", "program": "dft", "energy_above_hull_meV_per_atom": 46, "magnetic_order": "none"}, "notes_on_the_results": {"notes": ["Two bands meet at the valence top, to within 5 meV.", "The gap of these bands, 0.31 eV, is well under HSE06's with spin–orbit coupling, 0.96, but HSE06 can overstate the gaps of such compounds, so either may be the nearer."]}, "run_times": {"this_property": ["r²SCAN+rVV10 single point with band energies, 2 runs (10 atoms, 5×5×5 k-mesh): 8 s (bands at 1 k-point) and 19 s (bands at 16 k-points) on 4 vCPUs (Intel Xeon).", "r²SCAN+rVV10 single point with band energies, 5 runs (10 atoms, 5×5×5 k-mesh): from 9 s (bands at 96 k-points) to 20 s (bands at 320 k-points) on 16 vCPUs (Intel Xeon), summing to 64 s.", "BoltzTraP2, band interpolation and Boltzmann transport (10 atoms, 6 bands, 570 irreducible k-points): 14 s on 4 vCPUs (AMD EPYC).", "Together these used 20 vCPU-minutes."]}}